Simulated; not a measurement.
{"formula": "BiAl2S4", "space_group": "P4/nnc", "property": "dielectric response", "method": {"name": "r²SCAN perturbation theory, at 0 K", "program": "dft", "known_error": "In our tests of r²SCAN on salts of Pb or Bi, without spin–orbit coupling, the static permittivity was typically 17% from the measured one and up to 68% (12 crystals), and no electronic permittivity under 10 was compared with a measurement."}, "notes": ["The indices and the reflectance, at normal incidence, hold well below the gap and above the vibrations, and the polarisability is by Clausius and Mossotti's relation. A single permittivity is a mean over directions, and the single index and the reflectance follow from the mean electronic permittivity. The principal indices are listed lowest first, and the birefringence is their spread.", "Tensors have x along a and y in the plane of a and b, and a Born tensor is that of the atom at its site's listed position, with a row for each direction of the field. An element's sites are numbered in the structure's order.", "The listed frequencies are harmonic, at Γ and transverse, with each degenerate set given once. Stability away from Γ wasn't calculated.", "The remaining notes are on the crystal's structure and ground state.", "Without spin–orbit coupling, the gap in r²SCAN of a compound of Pb, Bi or Po can be far wider than the real one, as it is in PbTe and Bi₂Te₃.", "With spin–orbit coupling a gap in r²SCAN is usually too narrow, so it needn't be nearer the real one than the gap without."], "caution": "Some of these results are doubtful; see the notes after them.", "structure": {"origin_choice": 2, "cell": {"a": 7.621, "c": 11.944}, "sites": [["Bi", "4e", 0.25, 0.25, 0.1188], ["Al", "4c", 0.25, 0.75, 0.75], ["Al", "4d", 0.25, 0.75, 0], ["S", "16k", 0.0895, 0.5944, 0.6251]], "relaxed_in": "r²SCAN", "starting_structure": "a calculated one from the Materials Project"}, "values": {"static_permittivity": 13.1, "electronic_permittivity": 5.72, "ionic_permittivity": 7.39, "refractive_index": 2.39, "principal_refractive_indices": [2.303, 2.434, 2.434], "birefringence": 0.131, "reflectance_below_the_gap": 0.168, "electronic_polarisability_Å3_per_formula_unit": 25.3, "static_permittivity_tensor": [[15.8, 0, 0], [0, 15.8, 0], [0, 0, 7.62]], "electronic_permittivity_tensor": [[5.92, 0, 0], [0, 5.92, 0], [0, 0, 5.3]], "born_charges_e": [{"site": "Bi", "mean": 3.31, "tensor": [[4.47, 0.75, 0], [-0.75, 4.47, 0], [0, 0, 0.97]]}, {"site": "Al1", "mean": 2.43, "tensor": [[3.23, 0, 0], [0, 1.05, 0], [0, 0, 3.0]]}, {"site": "Al2", "mean": 2.59, "tensor": [[2.19, -1.07, 0], [1.07, 2.19, 0], [0, 0, 3.4]]}, {"site": "S", "mean": -2.08, "tensor": [[-3.36, -0.42, 0.02], [0.08, -1.05, -0.05], [0.21, -0.08, -1.84]]}], "infrared_active_frequencies_cm-1": [55, 72, 74, 108, 126, 151, 198, 200, 216, 298, 368, 374, 416, 432, 441, 528], "permittivity_that_each_adds": [0.01, 1.34, 0.11, 3.06, 0.37, 0.11, 0.01, 0.81, 0.08, 0.0, 0.0, 0.0, 0.64, 0.42, 0.42, 0.0], "other_optical_frequencies_cm-1": [38, 48, 62, 81, 102, 105, 119, 119, 130, 159, 165, 175, 176, 189, 191, 192, 199, 200, 202, 210, 213, 217, 220, 294, 307, 319, 352, 355, 355, 358, 369, 371, 373, 375, 422, 440, 459, 474, 476, 504, 512, 513], "highest_polar_longitudinal_frequency_cm-1": 528}, "ground_state": {"method": "r²SCAN", "program": "dft", "energy_above_hull_meV_per_atom": 0, "magnetic_order": "none"}, "notes_on_the_results": {"notes": ["The k-mesh may be coarse for the vibrations. It wasn't refined further, since a small error in their forces would change the static permittivity by under 4%.", "Of the 7.39 that the ions add to the mean permittivity, 3.06 comes from the vibration at 108 cm⁻¹ (kinetic energy 55% S, 25% Bi and 20% Al), 1.34 from that at 72 cm⁻¹ (46% S, 29% Al and 25% Bi) and 0.81 from that at 200 cm⁻¹ (92% S). The polar vibrations' mean frequency, weighted by what each adds and taken over inverse squares, is 111 cm⁻¹.", "The lowest optical vibration's kinetic energy is 79% Bi and 16% S, and the highest one's 78% Al and 22% S.", "The structure's symmetry forbids piezoelectricity."]}, "run_times": {"this_property": ["r²SCAN DFPT Γ-point phonons, permittivity and Born charges with their ground state (28 atoms, 18 k-points, 18-point k-mesh for the density and further k-points of its own for the field's response): 62 s on 16 vCPUs (AMD EPYC)."]}}